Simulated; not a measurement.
{"formula": "CrIrTe4", "space_group": "C2/m", "property": "band gap", "method": {"name": "HSE06, without phonons or spin–orbit coupling", "program": "dft", "known_error": "In our tests HSE06 left no gap in two magnets that are measured to have one of about 1 eV or more."}, "notes": ["The calculation keeps the crystal's symmetry, so it could miss a gap that needs orbitals or charges to order, or atoms to pair.", "The remaining notes are on the crystal's structure and ground state.", "r²SCAN+rVV10 can give a metal moments that are too large, or that the real one lacks, and can choose the wrong order."], "values": {"band_gap_eV": 0.0}, "structure": {"cell": {"a": 13.281, "b": 3.938, "c": 6.677, "beta": 120.06}, "sites": [["Cr", "2a", 0, 0, 0], ["Ir", "2d", 0, 0.5, 0.5], ["Te", "4i", 0.126, 0, 0.4677], ["Te", "4i", 0.3713, 0, 0.0385]], "relaxed_in": "r²SCAN+rVV10", "starting_structure": "a calculated one from the Alexandria database"}, "ground_state": {"method": "r²SCAN+rVV10", "program": "dft", "energy_above_hull_meV_per_atom": 66, "band_gap_eV": 0.0, "band_gap_with_spin_orbit_eV": 0.0, "magnetic_order": "antiferromagnetic"}, "run_times": {"this_property": ["HSE06 single point with band energies (12 atoms, 48 k-points, bands at 8 k-points, spin-polarised): 67 s on 16 vCPUs (AMD EPYC).", "HSE06 single point with band energies (12 atoms, 48 k-points, bands at 8 k-points, spin-polarised): 55 s on 32 vCPUs (AMD EPYC).", "PBEsol+U single point, 6 runs (12 atoms, 12 k-points, spin-polarised): 7 to 11 s each on 4 vCPUs (AMD EPYC), summing to 55 s.", "PBEsol+U search for the lowest filling of the orbitals (12 atoms, 12 k-points, spin-polarised, light settings): 8 s on 4 vCPUs (AMD EPYC).", "Together these used 51 vCPU-minutes."]}}